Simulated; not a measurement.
{"formula": "Ba4Ag3Al", "space_group": "Pmm2", "property": "electric field gradients and quadrupole couplings", "method": {"name": "r²SCAN", "program": "dft", "known_error": "In our tests on 74 crystals, 83 quadrupole couplings of various elements lay typically 10% from the measured ones, and within 25% four times in five, though small ones can be far off."}, "notes": ["The gradients are for atoms at rest. Vzz is the tensor's principal value of largest size. A coupling is the size of eQVzz/h, for the isotope's tabulated quadrupole moment Q (Stone, IAEA, INDC(NDS)-0833, 2021). A site's number counts its element's sites in the structure's order."], "caution": "Some of these results are doubtful; see the notes after them.", "structure": {"cell": {"a": 4.807, "b": 4.952, "c": 12.399}, "sites": [["Ba", "1a", 0, 0, 0], ["Ba", "1b", 0, 0.5, 0.286], ["Ba", "1c", 0.5, 0, 0.5053], ["Ba", "1d", 0.5, 0.5, 0.782], ["Ag", "1a", 0, 0, 0.7039], ["Ag", "1b", 0, 0.5, 0.579], ["Ag", "1c", 0.5, 0, 0.1912], ["Al", "1d", 0.5, 0.5, 0.0869]], "relaxed_in": "r²SCAN", "starting_structure": "a calculated one from the Alexandria database"}, "values": {"sites": {"Ba1": {"Vzz_1e21_V_per_m2": 6.15, "asymmetry": 0.12, "isotope": "137Ba", "quadrupole_coupling_size_MHz": 35.1, "highest_NQR_line_MHz": 17.6}, "Ba2": {"Vzz_1e21_V_per_m2": -3.92, "asymmetry": 0.68, "isotope": "137Ba", "quadrupole_coupling_size_MHz": 22.4, "highest_NQR_line_MHz": 12.0}, "Ba3": {"Vzz_1e21_V_per_m2": 3.76, "asymmetry": 0.63, "isotope": "137Ba", "quadrupole_coupling_size_MHz": 21.5, "highest_NQR_line_MHz": 11.4}, "Ba4": {"Vzz_1e21_V_per_m2": -0.98, "asymmetry": 0.81, "isotope": "137Ba", "quadrupole_coupling_size_MHz": 5.61, "highest_NQR_line_MHz": 3.1}, "Ag1": {"Vzz_1e21_V_per_m2": -5.32, "asymmetry": 0.58}, "Ag2": {"Vzz_1e21_V_per_m2": -4.98, "asymmetry": 0.83}, "Ag3": {"Vzz_1e21_V_per_m2": -14.3, "asymmetry": 0.7}, "Al": {"Vzz_1e21_V_per_m2": -1.4, "asymmetry": 0.95, "Vzz_axis": "along b", "isotope": "27Al", "quadrupole_coupling_size_MHz": 4.97, "highest_NQR_line_MHz": 1.33}}}, "ground_state": {"method": "r²SCAN", "program": "dft", "energy_above_hull_meV_per_atom": 43, "magnetic_order": "none"}, "notes_on_the_results": {"notes": ["By Löwdin's projections, Al's p orbital along the axis of Vzz holds 0.87 electrons, and the two across it 0.77 each on average. These counts move charge from anions to cations, so they compare only between sites with like neighbours, and to about 0.03 electron. In our tests an imbalance of under 0.2 electron followed the gradient poorly.", "At Ba1, Ba2, Ba3, Ba4, Ag1, Ag2 and Ag3, a coarser mesh of k-points may change the gradient by up to a quarter, or by 0.04 × 10²¹ V/m² where it is small.", "Where the asymmetry is near 1, Vzz's sign and axis say little."]}, "run_times": {"this_property": ["r²SCAN single point with electric field gradients, 2 runs (8 atoms): 21 s (648 k-points) and 32 s (1,430 k-points) on 16 vCPUs (AMD EPYC).", "r²SCAN single point (8 atoms, 294 k-points): 50 s on 4 vCPUs (AMD EPYC).", "Together these used 17 vCPU-minutes."]}}